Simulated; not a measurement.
{"formula": "ZnFe2O4", "space_group": "Fd-3m", "property": "relaxed structure and ground state", "method": {"name": "r²SCAN+U (U = 2.5 eV on Fe)", "program": "dft", "in_general": "The crystal is relaxed with density functional theory in a plane-wave PAW code, using r²SCAN+U, with spin. That is r²SCAN, a meta-GGA functional, with Dudarev's U of 1.4 eV on Ti, 1 eV on V, 1 eV on Cr, 1.7 eV on Mn, 2.5 eV on Fe, 2.3 eV on Co, 2.4 eV on Ni, 2.7 eV on Mo and 3 eV on W. DFT starts from a learned potential's guess (PET-MAD or PET-OMat) where that lies near the starting structure, and from the starting structure too where the guess goes far. A few collinear magnetic orders are tried wherever a moment survives, and the relaxation keeps the starting symmetry unless such an order, or an order of the orbitals, lowers it. All this is at 0 K, for perfectly ordered crystals, without zero-point energy, spin–orbit coupling or long-range dispersion forces. Each U acts on the metal's d orbitals, made orthogonal to its neighbours' orbitals. Shinagawa et al. fitted the values to oxides' enthalpies and cathodes' voltages (2026, arXiv:2611.35542), and we refitted V's and Fe's to measured enthalpies, since theirs act on other orbitals and are too strong on these. With a U the d electrons can settle in several states. So where a magnetic ion's electrons have a choice of orbitals, or a magnet has little or no gap, the DFT code searches for the lowest state within the cell. Where its orbitals have less symmetry than the crystal, the atoms are free to follow. Bonding puts some charge into orbitals that are formally empty, most often under 0.4 of an electron for each orbital and spin, but up to about 0.75 in those that point at the anions around trivalent or tetravalent Mn or Ni. So a d shell's printed occupations add up to more than its ion's count, by about 0.3 for a divalent ion in an oxide, 1 for a trivalent one, 2 for a tetravalent one, and 2 to 4.5 where it is formally empty.", "caveats": ["The reference energies of O₂, F₂, Cl₂ and each metal with a U, and most values of U, were fitted to measured formation enthalpies, which may have included this crystal's.", "Iron's U was chosen here to suit measured enthalpies, one measured voltage and the measured band gap of Fe₂O₃."]}, "values": {"volume_Å3_per_atom": 10.77, "density_g_per_cm3": 5.31, "formation_energy_eV_per_atom": -1.705, "band_gap_eV": 1.89, "least_direct_gap_eV": 1.91, "magnetic_order": "antiferromagnetic", "net_spin_moment_μB_per_formula_unit": 0.0, "largest_atomic_spin_moment_μB": 4.01}, "structure": {"origin_choice": 2, "cell": {"a": 8.449}, "sites": [["Zn", "8a", 0.125, 0.125, 0.125], ["Fe", "16d", 0.5, 0.5, 0.5], ["O", "32e", 0.26, 0.26, 0.26]], "relaxed_in": "r²SCAN+U (U = 2.5 eV on Fe)", "starting_structure": "a measured one from the Crystallography Open Database", "before_relaxation": {"space_group": "Fd-3m", "origin_choice": 2, "cell": {"a": 8.441}, "sites": [["Zn", "8a", 0.125, 0.125, 0.125], ["Fe", "16d", 0.5, 0.5, 0.5], ["O", "32e", 0.2605, 0.2605, 0.2605]]}}, "measured": ["Measured at an unlisted temperature: a = 8.441 Å (Levy et al., Physics and Chemistry of Minerals, 2000; COD 9006893). The relaxed volume is 0.3% larger. In the measured cell, the relaxed fractional coordinates put every atom within 0.01 Å of its measured place."], "notes_on_the_results": {"notes": ["Relaxed ZnFe₂O₄: space group Fd-3m, 14 atoms in the primitive cell, 10.77 Å³ per atom, 5.31 g/cm³", "Neighbours: Zn has 4 O at 1.98 Å [ZnO₄ tetrahedron]. Fe has 6 O at 2.03 Å [FeO₆ octahedron, angles 85 to 95°]. O has 1 Zn at 1.98 Å and 3 Fe at 2.03 Å. The shortest Fe–Fe distance is 2.99 Å, Zn–Fe 3.50 Å and Zn–Zn 3.66 Å.", "Formation energy: −1.705 eV per atom, from hcp Zn (space group P6_3/mmc), Fe's fitted energy and O₂'s fitted energy.", "Magnetism: antiferromagnetic, with no net moment. Spins are opposed in 1/3 of the Fe–Fe pairs at 2.99 Å. The spins form (100) layers 2.1 Å apart, two up and two down. The moments within atomic spheres, whose radii are about 0.4 of each atom's shortest bond and so grow with it, are Fe ±4.01; O ±0.28 and ±0.10 μB.", "This is the lowest state found from six collinear starts. On the structure relaxed from parallel spins, rougher runs with fewer k-points give the states these energies in meV per Fe, by the share of Fe–Fe pairs that are opposed: this order (1/3 at 2.99 Å and 2/3 at 5.18 Å), −5.8; 2/3 at 2.99 Å and 1/3 at 5.18 Å, −0.2; parallel, 0; half at 2.99 Å and half at 5.18 Å, +6.7. With each relaxed and with the full k-points, this state lies 6.5 meV per Fe below parallel spins. The list leaves out further states, from +9.0 up.", "Occupations of the d shells' natural orbitals, out of 1 for each spin, with U = 2.5 eV on Fe: Fe, majority 1.00 × 3, 0.99 × 2 and minority 0.27 × 2, 0.08 × 3.", "Band gap (r²SCAN+U): 1.89 eV, indirect. The least direct gap is 1.91 eV. That is in the zone of the magnetic cell, which is twice as large as the crystal's primitive cell and folds its bands."]}, "run_times": {"this_calculation": ["r²SCAN+U single point, 10 runs: from 5 s (14 atoms, 4×4×4 k-mesh, light settings) to 62 s (28 atoms, 32 k-points, spin-polarised, light settings) on 4 vCPUs (Intel Xeon), summing to 3.5 min.", "r²SCAN+U single point (28 atoms, 216 k-points, spin-polarised): 2.3 min on 16 vCPUs (Intel Xeon).", "r²SCAN+U relaxation (14 atoms, 4×4×4 k-mesh, spin-polarised, 4 steps): 28 s on 4 vCPUs (Intel Xeon).", "r²SCAN+U relaxation, 2 runs (28 atoms, 36 k-points, spin-polarised, 5 steps): 72 to 75 s each on 16 vCPUs (Intel Xeon).", "r²SCAN+U single point with band energies, 2 runs (28 atoms, 216 k-points, spin-polarised): 58 s (bands at 28 k-points) and 90 s (bands at 65 k-points) on 16 vCPUs (AMD EPYC).", "Together these used 2.2 vCPU-hours."]}}